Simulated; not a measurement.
{"formula": "MgBr2·4H2O", "space_group": "P2_1/c", "property": "refractive index and optical absorption", "method": {"name": "r²SCAN+rVV10 by independent particles, moved to HSE06's gap, without excitons, local fields, phonons or spin–orbit coupling", "program": "dft", "known_error": "In our tests on three crystals of molecules or rare-gas atoms the refractive index was 6 to 9% too high, partly because their relaxed cells are denser than the measured ones."}, "notes": ["The onsets rest on HSE06's gap, which is too narrow in such crystals, and leave out excitons, which lower a real edge and so take back much of that error, or reverse it. In our two tests, that gap lay 0.3 and 0.4 eV above the measured edge of absorption.", "The remaining notes are on the crystal's structure and ground state.", "In a crystal of molecules, the gap in r²SCAN+rVV10 was typically 35 to 45% narrower than by G₀W₀ in our tests."], "caution": "Some of these results are doubtful; see the notes after them.", "structure": {"cell": {"a": 6.137, "b": 7.035, "c": 8.51, "beta": 110.11}, "sites": [["Mg", "2a", 0, 0, 0], ["O", "4e", 0.0016, 0.0008, 0.2412], ["O", "4e", 0.2386, 0.2132, 0.059], ["H", "4e", 0.1077, 0.5653, 0.2164], ["H", "4e", 0.1102, 0.5654, 0.837], ["H", "4e", 0.3401, 0.2308, 0.9937], ["H", "4e", 0.3435, 0.2252, 0.1743], ["Br", "4e", 0.3336, 0.7279, 0.0828]], "relaxed_in": "r²SCAN+rVV10", "starting_structure": "a guess, made by putting other elements into another crystal's structure, and relaxing or resizing it with learned potentials"}, "values": {"refractive_index_at_long_wavelengths": 1.61, "electronic_permittivity": 2.61, "refractive_index_at_589_nm": 1.63, "refractive_index_at_589_nm_by_polarisation": {"along b": 1.59, "along c": 1.65, "perpendicular to the bc plane": 1.66}, "birefringence_at_long_wavelengths": 0.068, "birefringence_at_589_nm": 0.071, "abbe_number": 47, "onset_of_direct_absorption_at_1_per_μm_eV": 5.95, "onset_above_band_gap_eV": 0.06, "onset_of_direct_absorption_at_10_per_μm_eV": 6.77, "direct_absorption_at_589_nm_per_μm": 0, "efficiency_of_an_ideal_solar_cell_0.5_μm_thick_by_direct_absorption_percent": 0.0}, "ground_state": {"method": "r²SCAN+rVV10", "program": "dft", "energy_above_hull_meV_per_atom": 0, "magnetic_order": "none"}, "notes_on_the_results": {"notes": ["Every transition is moved up by 0.76 eV, which makes the least direct gap 5.89 eV, as in HSE06. That is also its band gap.", "The transition across r²SCAN+rVV10's least direct gap, at Γ, is allowed: its Kane energy 2|p|²/m is 2.71 eV, as a mean over polarisations. Another strong transition lies only 0.12 eV higher, and isn't counted.", "Some polarisation reaches 1 per μm at 5.90 eV, and at 6.31 eV all of them do, a spread of 0.42 eV. The first polarisation lies along c and the last perpendicular to the bc plane, 89° apart.", "Up to 13 eV, the mean ε₂, smoothed by 0.1 eV, has peaks of 4.0 at 9.4 eV and 4.0 at 10.7 eV.", "Spin–orbit coupling, which is left out, narrows the least direct gap by 0.11 eV, and may move the onsets by as much."]}, "run_times": {"this_property": ["HSE06 single point with band energies (30 atoms, 20 k-points, bands at 6 k-points): 18 s on 16 vCPUs (Intel Xeon).", "r²SCAN+rVV10 single point with independent-particle optics (30 atoms, 48 k-points, 24-point k-mesh for the optics, 136 bands, k·p interpolation between the k-points): 22 s on 16 vCPUs (Intel Xeon).", "r²SCAN+rVV10 single point with independent-particle optics (30 atoms, 48 k-points, 1 k-point for the optics, 52 empty bands): 15 s on 16 vCPUs (Intel Xeon).", "Together these used 15 vCPU-minutes."]}}